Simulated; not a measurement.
{"formula": "CaPd3Cu2", "space_group": "P6/mmm", "property": "relaxed structure and formation energy", "method": {"name": "r²SCAN", "program": "dft", "known_error": "On alloys and other crystals with few anions or none in our tests, it missed measured formation enthalpies by 0.05 eV per atom and volumes by 1.5% on average. Its competing phases and elements may have used any of our builds. Put on one zero, their energies agreed within 0.13 meV per atom in nine of ten, but about one magnetic run in fifty ended in another state."}, "notes": ["A learned potential took the relaxation's first steps, and DFT finished it. No distortion of lower symmetry was looked for, except any that an order of spins or orbitals brings, so the crystal may be unstable against one.", "The hull is built from a list of measured and predicted phases of these elements, in the same method. Most of those were relaxed by a learned potential and then loosely by DFT, which in a few left the potential's cell as it was.", "In our tests the cohesive energies of 22 transition metals missed by 0.4 eV per atom on average, and a compound carries its elements' errors in proportion.", "The states at the Fermi level are averaged over about 0.1 eV.", "The formation energy is relative to fcc Ca, fcc Pd (ferromagnetic in r²SCAN, unlike the real metal; the moments lower that metal by about 10 meV per Pd atom) and fcc Cu.", "Our list of phases has no other structure of this formula, so none was compared."], "structure": {"cell": {"a": 5.346, "c": 4.073}, "sites": [["Ca", "1a", 0, 0, 0], ["Pd", "3g", 0.5, 0, 0.5], ["Cu", "2c", "1/3", "2/3", 0]], "relaxed_in": "r²SCAN", "before_relaxation": {"source": "a calculated one from the Alexandria database", "space_group": "P6/mmm", "cell": {"a": 5.41, "c": 4.13}, "sites": [["Ca", "1a", 0, 0, 0], ["Pd", "3g", 0.5, 0, 0.5], ["Cu", "2c", "1/3", "2/3", 0]]}}, "values": {"formation_energy_eV_per_atom": -0.372, "energy_above_hull_meV_per_atom": 44, "cohesive_energy_eV_per_atom": 4.07, "band_gap_eV": 0.0, "states_at_fermi_level_per_eV_per_atom": 0.37, "unenhanced_sommerfeld_coefficient_mJ_per_K2_per_mol_of_atoms": 0.86, "density_g_per_cm3": 8.01, "volume_Å3_per_atom": 16.8, "magnetic_order": "none", "dimensions_of_bonding": 3, "is_polar": false, "nearest_neighbours_Å": {"Pd–Cu": 2.56, "Ca–Cu": 3.09}, "neighbours": {"Ca": "6 Cu at 3.09 Å and 12 Pd at 3.36 Å", "Pd": "4 Cu at 2.56 Å, 4 Pd at 2.67 Å and 4 Ca at 3.36 Å [icosahedron]", "Cu": "6 Pd at 2.56 Å, 3 Cu at 3.09 Å and 3 Ca at 3.09 Å"}, "lowest_mixture_of_other_formulas": [{"formula": "CaPd2", "space_group": "Fd-3m", "share_of_atoms": 0.417, "formation_energy_eV_per_atom": -0.716, "structure_is_from": "the Materials Project"}, {"formula": "CaPd6Cu6", "space_group": "Immm", "share_of_atoms": 0.361, "formation_energy_eV_per_atom": -0.263, "structure_is_from": "Alexandria"}, {"formula": "PdCu3", "space_group": "P4/mmm", "share_of_atoms": 0.222, "formation_energy_eV_per_atom": -0.102, "structure_is_from": "the Materials Project"}], "energy_above_that_mixture_meV_per_atom": 44}, "notes_on_the_results": {"notes": ["No lower state came from starting with parallel spins."]}, "run_times": {"relaxation_and_ground_state": ["The learned potential PET-MAD, first guess at the structure, which DFT may not use (6 atoms): 13 s on 4 vCPUs (AMD EPYC).", "r²SCAN single point, 5 runs (6 atoms): from 6 s (441 k-points, light settings) to 10 s (441 k-points, spin-polarised, light settings) on 4 vCPUs (AMD EPYC), summing to 44 s.", "r²SCAN relaxation (6 atoms, 441 k-points, 4 steps): 7 s on 4 vCPUs (AMD EPYC).", "r²SCAN single point with band energies (6 atoms, 640 k-points, bands at 171 k-points): 12 s on 4 vCPUs (AMD EPYC).", "Together these used 5.1 vCPU-minutes."]}}